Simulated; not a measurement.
{"formula": "K2Mg2AsP", "space_group": "P4mm", "property": "self-trapping of a carrier as a small polaron", "of": {"carrier": "electron"}, "method": {"name": "r²SCAN+rVV10 supercell at one k-point, searched from several distortions in PBEsol, with the carrier's self-interaction avoided by taking its energy from an orbital of the distorted, neutral cell and its forces from a run with a twentieth of it", "program": "VASP 6.6.1, with our DFT code for the permittivities", "known_error": "In 34 cases in oxides and halides, of which only three were free holes, it agreed with measurement on whether a carrier traps itself."}, "notes": ["A starting distortion around a single atom was calculated for K and Mg, and for no other element.", "Only a few of the crystal's bonds and sites were distorted, so a trap elsewhere isn't ruled out.", "The remaining notes are on the crystal's structure and ground state.", "The gap in r²SCAN+rVV10 is typically 20 to 30% too narrow, by our tests."], "values": {"trapping_energy_eV": 0.0}, "structure": {"cell": {"a": 4.481, "c": 7.607}, "sites": [["K", "1a", 0, 0, 0], ["K", "1b", 0.5, 0.5, 0.2791], ["Mg", "2c", 0.5, 0, 0.645], ["As", "1a", 0, 0, 0.4495], ["P", "1b", 0.5, 0.5, 0.8278]], "relaxed_in": "r²SCAN+rVV10", "starting_structure": "a calculated one from the Open Quantum Materials Database"}, "ground_state": {"method": "r²SCAN+rVV10", "program": "our DFT code", "energy_above_hull_meV_per_atom": 2, "magnetic_order": "none"}, "notes_on_the_results": {"notes": ["The supercell has 48 atoms, and its images lie 11.8 Å apart. In that cell, at one mean-value k-point, away from Γ, VASP relaxed four starting distortions with PBEsol, in which none bound the electron, and then the likeliest of them with r²SCAN+rVV10. In r²SCAN+rVV10, at that k-point, the undistorted cell's lowest empty orbital is 79% on K, 13% on Mg and 6% on As, counting only what lies within spheres about the atoms, which would miss much of it if it is s-like.", "No self-trapped electron was found. From the likeliest starting structure it spread too far to count as localised in both functionals, even when the forces that it exerts on the atoms were artificially increased. So the trapping energy is given as 0. A large polaron, wider than the cell, isn't ruled out."]}, "run_times": {"this_property": ["Our DFT code, r²SCAN single point, 2 runs (6 atoms): 7 s (75 k-points) and 12 s (294 k-points) on 4 vCPUs (Intel Xeon).", "Our DFT code, r²SCAN single point with band energies, 2 runs (6 atoms, 75 k-points): 6 s (bands at 12 k-points) and 18 s (bands at 64 k-points) on 4 vCPUs.", "Our DFT code, r²SCAN DFPT Γ-point phonons, permittivity and Born charges with their ground state (6 atoms, 100 k-points, further k-points of its own for the field's response): 39 s on 4 vCPUs (AMD EPYC)."]}}